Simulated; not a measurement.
{"formula": "VSbF5", "space_group": "C2/c", "property": "magnetic ordering temperature, exchange couplings and magnons", "method": {"name": "r²SCAN+U (U = 1 eV on V) fit to collinear orders' energies, with a classical Monte Carlo", "program": "The DFT code and UppASD 6.0.2", "known_error": "On oxides and fluorides with a U it was mostly too low, and came within a quarter of the measured ordering temperature for 7 of 9 in our first test but only 1 of 11 in a second, where it gave 0.1 to 2 times the measured one, and it was far too high for a ferromagnetic iodide."}, "notes": ["These values belong to the calculated collinear order, which may well not be the real one, and another order would have others.", "The couplings are from the energies of collinear orders, with the relaxed crystal held. 16 runs were made, in cells of up to 28 atoms. The k-meshes have 24 to 48 points.", "The model leaves out anisotropy, which can hold a collinear order against a small gain.", "The Curie–Weiss temperature is much rougher than an ordering temperature, and can have the wrong sign where couplings compete.", "A coupling's neighbours are the number of such pairs that an atom of its first site has, on average.", "With the same couplings, quantum spins S would have mean-field and Curie–Weiss temperatures (S + 1)/S times as large as these classical ones.", "With a U the couplings and magnons may still be too strong. Classical spins order too low, which can hide that in the temperature.", "The values leave out spin–orbit coupling.", "The remaining notes are on the crystal's structure and ground state.", "In our tests on five chlorides and bromides, the gap in r²SCAN with a U was up to 1.5 eV too narrow. We have tested no fluoride, whose gap may be several eV too narrow.", "r²SCAN+U can choose the wrong magnetic order, or give one to a crystal that really has none."], "caution": "Some of these results are doubtful; see the notes after them.", "structure": {"cell": {"a": 8.434, "b": 6.785, "c": 7.943, "beta": 110.19}, "sites": [["V", "4a", 0, 0, 0], ["Sb", "4e", 0, 0.4957, 0.25], ["F", "4e", 0, 0.0688, 0.25], ["F", "8f", 0.0486, 0.3025, 0.5902], ["F", "8f", 0.2438, 0.4342, 0.9092]], "relaxed_in": "r²SCAN+U (U = 1 eV on V)", "starting_structure": "a calculated one from the Alexandria database"}, "values": {"neel_temperature_K": null, "mean_field_temperature_K": null, "curie_weiss_temperature_K": -27, "model_keeps_the_order": false, "magnon_bandwidth_meV": null, "mean_spins_with_what_they_induce_μB": {"V": 3.0}, "chief_couplings": [{"pair": "V–V", "distance_Å": 3.97, "neighbours": 2, "spins": "opposed", "J_meV": -3.86}, {"pair": "V–V", "distance_Å": 5.41, "neighbours": 2, "spins": "parallel", "J_meV": 0.09}, {"pair": "V–V", "distance_Å": 5.41, "neighbours": 2, "spins": "parallel", "J_meV": 0.05}, {"pair": "V–V", "distance_Å": 5.79, "neighbours": 4, "spins": "opposed", "J_meV": 0.08}, {"pair": "V–V", "distance_Å": 6.79, "neighbours": 2, "spins": "parallel", "J_meV": 0.01}, {"pair": "V–V", "distance_Å": 7.86, "neighbours": 4, "spins": "opposed", "J_meV": 0.03}, {"pair": "V–V", "distance_Å": 7.94, "neighbours": 2, "spins": "parallel", "J_meV": 0.04}]}, "ground_state": {"method": "r²SCAN+U", "program": "dft", "energy_above_hull_meV_per_atom": 135, "magnetic_order": "antiferromagnetic"}, "notes_on_the_results": {"notes": ["They are fitted to E = −Σ J e·e over pairs of unit vectors, so a positive J favours parallel spins. There are 7 couplings, out to 7.9 Å, which take in those of longer bonds. The fit has no separate term for one bond within that reach, at 7.53 Å, so its coupling is either missing or taken in by others. The fit misses the energies by 0.01 meV per spin, where those energies span 8.0 meV per spin.", "All of one atom's couplings add up to: V +7.69 meV. In such a sum each counts as positive where it favours this order. In the model, parallel spins lie 7.3 meV per spin above this order, with the structure held.", "Cooled in UppASD, the model ends in a spiral or canted state, 0.11 meV per spin below this order. That gain is 2.7% of the cooled state's energy. In that state the V–V pairs at 5.41 Å that are parallel in this order have a mean cosine of 0.00, and the V–V pairs at 5.79 Å that are opposed in this order have a mean cosine of 0.00.", "In a classical Monte Carlo (UppASD) the cooled state orders at 3.6 K, against 31 K in mean field. Since that state isn't the collinear order that was calculated, neither of its temperatures is given as a value. Its couplings of over a twentieth of the strongest join the spins only into chains. The Monte Carlo's figure then rests on what little holds the order together, and on the shape of the sample that was simulated, so it isn't given as a value. Whether and where the real crystal orders would also depend on quantum fluctuations and on the anisotropy, which is left out."]}, "run_times": {"this_property": ["r²SCAN+U single point, 2 runs (14 atoms, 48 k-points, spin-polarised): 16 to 21 s each on 4 vCPUs (AMD EPYC).", "r²SCAN+U single point, 14 runs (28 atoms, spin-polarised): from 8 s to 20 s (both of those: 24 k-points) on 16 vCPUs, summing to 3.0 min.", "UppASD, classical Heisenberg Monte Carlo temperature scan with the model's ground state (2 spins and 18 couplings per cell, supercells of some thousands of spins): 27 s on 16 vCPUs (AMD EPYC).", "Together these used 58 vCPU-minutes."]}}